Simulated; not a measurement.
{"formula": "BaRu2As2", "space_group": "I4/mmm", "property": "dilute substitutional solute", "of": {"solute": "Au"}, "method": {"name": "r²SCAN supercell, relaxed in a fixed cell and corrected for its strain", "program": "dft", "known_error": "In pure non-magnetic metals, plain r²SCAN missed 22 measured heats of solution by 0.13 eV on average and up to 0.5, 32 changes of volume by 0.6 Å³ and up to 3.8, with transition metals' the worst, and 18 bindings with a vacancy by 0.07 eV and up to 0.2, and all three heats at saturation were 0.3 to 0.7 eV too high; no compound was checked."}, "notes": ["One atom of Au took the place of one of Ru or Ba or As in a supercell of 50 atoms that repeats every 9.3 Å, and the atoms were relaxed in the fixed cell. Each of three unlike sites was calculated."], "caution": "Some of these results are doubtful; see the notes after them.", "structure": {"cell": {"a": 4.163, "c": 12.396}, "sites": [["Ba", "2a", 0, 0, 0], ["Ru", "4d", 0, 0.5, 0.25], ["As", "4e", 0, 0, 0.349]], "relaxed_in": "r²SCAN", "starting_structure": "a calculated one from the Materials Project"}, "values": {"replaces": "Ru", "heat_of_solution_from_its_element_eV": 0.51, "chemical_potential_of_the_replaced_atom_for_that_heat_from_its_element_eV": -0.48, "heat_of_solution_at_saturation_eV": 0.93, "change_of_volume_Å3_per_solute_atom": 2.5}, "ground_state": {"method": "r²SCAN", "program": "dft", "energy_above_hull_meV_per_atom": 0, "magnetic_order": "none"}, "notes_on_the_results": {"notes": ["Its heat of solution on Ru is 0.51 eV, counted from fcc Au (space group Fm-3m). That is for the growth of the host that favours the solute most, with a chemical potential, counted from the element at 0 K, of −0.48 eV for Ru, in equilibrium with solid RuAs₂ from the Materials Project and solid Ba₃As₄ (structure by analogy). The heat would be 1.37 eV on Ba and 1.92 eV on As, in the growth that favours each. So those differences needn't be site preferences. The Au prefers the site of Ru to that of Ba by 1.34 eV where the host is grown poorest in Ru, the site of Ru to that of Ba by 0.38 eV where it is poorest in Ba, and the site of Ru to that of As by 0.93 eV where it is poorest in As. At saturation the heat on Ru is 0.93 eV, with chemical potentials, counted from the elements at 0 K, of −0.07 eV for Au and −0.13 eV for Ru, in equilibrium with solid RuAs₂ from the Materials Project, solid BaAu₅ from the Materials Project and solid BaAuAs from the Materials Project. The higher the heat at saturation, the less dissolves.", "With the Au on Ru, relaxing moves the nearest atoms: 4 As by 0.16 Å outwards on average. The Au stays on the site, and as nearest neighbours has 4 As at 2.58 Å and 4 Ru at 2.90 Å. By the cell's stress and the host's bulk modulus, each atom of Au would swell the crystal by 2.5 Å³, or 11% of a mean atom's volume. This state has no moments, and no run started with one on the solute.", "On Ba the Au would change the volume by −2.5 Å³, ends 1.20 Å off the site, and has 4 Ru at 2.81 Å and 5 As at 3.06 to 3.16 Å. On As it would change the volume by −2.4 Å³, ends 0.72 Å off the site, and has 4 Ru at 2.80 Å, 1 As at 2.83 Å and 4 Ba at 3.25 Å.", "No site between the atoms was calculated. Each cell was relaxed again after the Au had been pushed 0.3 Å off its place, so that no symmetry could hold it. That lowered the cell's energy by 0.83 eV for the lone Au on Ba, and the results above are for that form. A lower form may still have been missed. Zero-point motion and the entropy of vibrations are left out."]}, "run_times": {"this_property": ["Choice of a supercell: 4 s on 16 vCPUs (AMD EPYC).", "r²SCAN single point, 11 runs: from 41 s (5 atoms, 1,750 k-points) to 7.2 min (50 atoms, 175 k-points) on 16 vCPUs (AMD EPYC), summing to 30 min.", "r²SCAN relaxation in a fixed cell, 10 runs (50 atoms, 18 k-points): from 34 s (4 steps) to 2.4 min (10 steps) on 16 vCPUs (AMD EPYC), summing to 12 min.", "Together these used 11 vCPU-hours.", "Its runs, timed or not, include those on the perfect crystal, but not any shared ones behind its elements' energies and its competing phases."]}}